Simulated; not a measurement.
{"formula": "Ba2IrN", "space_group": "P4/mmm", "property": "electric field gradients and quadrupole couplings", "method": {"name": "r²SCAN+rVV10", "program": "dft", "known_error": "These runs use's own PAW data, which differ from the ground state's."}, "notes": ["The gradients are for atoms at rest. Vzz is the tensor's principal value of largest size. A coupling is the size of eQVzz/h, for the isotope's tabulated quadrupole moment Q (Stone, IAEA, INDC(NDS)-0833, 2021).", "Spin–orbit coupling is left out, which can move the gradients at and beside Ir. In our tests it moved some heavy elements' by next to nothing, and Bi's in Bi₂Se₃ by over half."], "caution": "Some of these results are doubtful; see the notes after them.", "structure": {"cell": {"a": 5.685, "c": 3.769}, "sites": [["Ba", "2e", 0, 0.5, 0.5], ["Ir", "1a", 0, 0, 0], ["N", "1b", 0, 0, 0.5]], "relaxed_in": "r²SCAN+rVV10", "starting_structure": "a calculated one from the Alexandria database"}, "values": {"sites": {"Ba": {"Vzz_1e21_V_per_m2": -26.4, "asymmetry": 0.25, "isotope": "137Ba", "quadrupole_coupling_size_MHz": 151, "highest_NQR_line_MHz": 76.1}, "Ir": {"Vzz_1e21_V_per_m2": -56.9, "asymmetry": 0.0, "Vzz_axis": "along c (towards a neighbouring N)", "isotope": "191Ir", "quadrupole_coupling_size_MHz": 1123, "highest_NQR_line_MHz": 562}, "N": {"Vzz_1e21_V_per_m2": -3.99, "asymmetry": 0.0, "isotope": "14N", "quadrupole_coupling_size_MHz": 1.97, "highest_NQR_line_MHz": 1.48}}}, "ground_state": {"method": "r²SCAN+rVV10", "program": "dft", "energy_above_hull_meV_per_atom": 0, "magnetic_order": "none"}, "notes_on_the_results": {"notes": ["By Löwdin's projections in the DFT code, Ir's d orbitals hold 7.75 electrons, and dxy + dx²−y² − (dxz + dyz)/2 − dz² is +0.84, with z along the axis of Vzz. These counts move charge from anions to cations, so they compare only between sites with like neighbours, and to about 0.03 electron. A positive imbalance makes Vzz more positive, but uneven p orbitals, which aren't counted, often outweigh it.", "The gradient at Ir is less sure than the known error says.", "At Ba and N, a coarser mesh of k-points may change the gradient by up to a quarter, or by 0.04 × 10²¹ V/m² where it is small."]}, "run_times": {"this_property": ["r²SCAN+rVV10 single point with electric field gradients (4 atoms, 8,000 k-points): 1.8 min on 4 vCPUs (Intel Xeon).", "r²SCAN+rVV10 single point with electric field gradients on a coarser k-mesh as a check (4 atoms, 3,000 k-points): 30 s on 4 vCPUs (Intel Xeon).", "r²SCAN+rVV10 single point (4 atoms, 1,764 k-points): 24 s on 4 vCPUs (AMD EPYC).", "Together these used 11 vCPU-minutes."]}}